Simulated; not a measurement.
{"formula": "CsNiI3", "space_group": "P6_3/mmc", "property": "refractive index and optical absorption", "method": {"name": "r²SCAN+U+rVV10 by independent particles, moved to HSE06's gap, without excitons, local fields, phonons or spin–orbit coupling", "program": "dft", "known_error": "We have no test on magnets, and in our tests on 54 other crystals with direct gaps over 1.2 eV, it missed the refractive index measured below the gap by 3% on average."}, "notes": ["In a magnet one shift for all transitions is crude, and those within an ion's own shell, which colour many such crystals, are missing. Its magnetic order, with its orbitals, has less symmetry than the given structure, and so adds to any difference between polarisations. Domains, or warmth, would average that part out. If p, d or f levels of I form a band edge, spin–orbit coupling mixes them, which can brighten a weak or forbidden transition, though not one that parity forbids.", "Spin–orbit coupling, which is left out, narrows the band gap by an estimated 0.12 eV, and may move the onsets by as much.", "The onsets share the error of HSE06's gap. In our tests on 44 magnetic insulators of 3d metals, HSE06 missed the measured gap, mostly an edge of absorption, by 0.7 eV on average, and was usually too wide.", "The remaining notes are on the crystal's structure and ground state.", "In our tests on five chlorides and bromides, the gap in r²SCAN with a U was up to 1.5 eV too narrow.", "With spin–orbit coupling a gap in r²SCAN+U+rVV10 is usually too narrow, so it needn't be nearer the real one than the gap without.", "r²SCAN+U+rVV10 can choose the wrong magnetic order, or give one to a crystal that really has none."], "caution": "Some of these results are doubtful; see the notes after them.", "structure": {"cell": {"a": 7.987, "c": 6.699}, "sites": [["Cs", "2c", "1/3", "2/3", 0.25], ["Ni", "2a", 0, 0, 0], ["I", "6h", 0.84, 0.68, 0.25]], "relaxed_in": "r²SCAN+U+rVV10 (U = 2.4 eV on Ni)", "starting_structure": "a measured one from the Crystallography Open Database"}, "values": {"refractive_index_at_long_wavelengths": 2.09, "electronic_permittivity": 4.35, "refractive_index_at_589_nm": 2.21, "refractive_index_at_589_nm_by_polarisation": {"across c": 2.2, "along c": 2.22}, "birefringence_at_long_wavelengths": 0.024, "birefringence_at_589_nm": 0.026, "abbe_number": null, "onset_of_direct_absorption_at_1_per_μm_eV": 2.85, "onset_above_band_gap_eV": 0.26, "onset_of_direct_absorption_at_10_per_μm_eV": 3.0, "direct_absorption_at_589_nm_per_μm": 0, "efficiency_of_an_ideal_solar_cell_0.5_μm_thick_by_direct_absorption_percent": 5.9}, "ground_state": {"method": "r²SCAN+U+rVV10", "program": "dft", "energy_above_hull_meV_per_atom": 0, "magnetic_order": "antiferromagnetic"}, "notes_on_the_results": {"notes": ["Every transition is moved up by 0.79 eV, which makes the least direct gap 2.59 eV, as in HSE06. That is also its band gap.", "The transition across r²SCAN+U+rVV10's least direct gap is forbidden or nearly so: its Kane energy 2|p|²/m is under 0.01 eV. The first transition at that point whose mean Kane energy is 1 eV or more lies 2.65 eV higher.", "The polarisations' onsets lie close together: their spread, from where one reaches 1 per μm to where all do, is 0.05 eV.", "Up to 10 eV, the mean ε₂, smoothed, has peaks of 3.3 at 3.2 eV, 2.9 at 5.2 eV, 7.7 at 6.9 eV and 7.4 at 7.8 eV.", "The mean index rises by 0.1402 from 656 to 486 nm, for an Abbe number of 8.6, which doesn't count, since the crystal absorbs at or near those wavelengths.", "Sunlight (AM1.5G) offers 5.1 mA/cm² above the band gap of 2.59 eV, of which a film 500 nm thick on a mirror, with no reflection at its front, absorbs 2.8. With only the radiative loss of a perfect absorber with that gap, a film's efficiency would be 5.9%.", "The order of its spins splits polarisations that the given structure makes alike, so the spread of the onsets is unsure, and the birefringence may owe something to that order.", "The remaining notes are on the crystal's structure and ground state.", "The ground state's band edges weren't searched for again with spin–orbit coupling, so its gap with that may be too wide."]}, "run_times": {"this_property": ["HSE06 single point with band energies (20 atoms, 12 k-points, bands at 7 k-points, spin-polarised): 67 s on 32 vCPUs (AMD EPYC).", "r²SCAN+U+rVV10 single point with independent-particle optics, 2 runs (20 atoms, 108 k-points, spin-polarised): 1.9 min (1 k-point for the optics, 62 empty bands) and 83 min (145 empty bands) on 16 vCPUs (AMD EPYC).", "Together these used 23 vCPU-hours."]}}